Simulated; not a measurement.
{"formula": "Rb2CuCr4O14·2H2O", "space_group": "P-1", "property": "phonon spectrum", "method": {"name": "harmonic phonons by finite displacements in r²SCAN", "program": "The DFT code for the forces and phonopy 4.13 for the dynamical matrices, with our own scripts for the force constants, their interpolation and the sums", "known_error": "In our tests of r²SCAN on magnetic insulators, mostly with a U, the highest optical frequency at Γ, without any longitudinal shift, was typically 1% from the measured one and at worst 35% (17 crystals), and the entropy, which lacks the spins' part, up to 22% too low (4). Those tests had phonopy's usual interpolation, and not this one, which hasn't been tested against measurement. It's least sure for the softest sound waves, which it can make too stiff or too soft, and so for the displacements, above all in layers, chains or molecules."}, "notes": ["The force constants are from frozen waves at 8 distinct wavevectors, on a superlattice that is at least 14 Å across. One further wave was calculated apart, and the interpolation doesn't use it.", "The LO–TO splitting is from Born charges and ε∞ found by perturbation theory with PBEsol+U, on the crystal as relaxed in PBEsol+U, with a U of 2.8 eV on Cr and 7 eV on Cu, so the longitudinal modes and the highest frequency are less sure than the rest.", "The optical frequencies at Γ are without the shift of the longitudinal modes.", "The sums over the modes are given whether or not the crystal survives to each temperature, and leave out anharmonicity, thermal expansion and the spins' part.", "An instability between the calculated wavevectors could be missed, as could a weak one to a uniform strain.", "The Debye temperature is that of a Debye spectrum with the same mean frequency, and can lie far from the usual one, which rests on the sound waves.", "Wavevectors q are in the reciprocal axes of the conventional cell.", "The remaining notes are on the crystal's structure and ground state.", "r²SCAN can choose the wrong magnetic order, or give one to a crystal that really has none."], "caution": "Some of these results are doubtful; see the notes after them.", "structure": {"cell": {"a": 7.756, "b": 7.738, "c": 7.464, "alpha": 92.36, "beta": 89.78, "gamma": 121.93}, "sites": [["Rb", "2i", 0.21, 0.7208, 0.6772], ["Cu", "1a", 0, 0, 0], ["Cr", "2i", 0.3138, 0.5672, 0.1604], ["Cr", "2i", 0.2714, 0.226, 0.6278], ["O", "2i", 0.1494, 0.3426, 0.0793], ["O", "2i", 0.1311, 0.2987, 0.5496], ["O", "2i", 0.2074, 0.6409, 0.3011], ["O", "2i", 0.2215, 1.0014, 0.1202], ["O", "2i", 0.1548, 0.0589, 0.7831], ["O", "2i", 0.4143, 0.7278, 1.0035], ["O", "2i", 0.3362, 0.121, 0.4731], ["O", "2i", 0.5118, 0.5612, 0.2744], ["H", "2i", 0.2361, 0.0306, 0.2503], ["H", "2i", 0.3536, 0.1017, 0.0699]], "relaxed_in": "r²SCAN", "starting_structure": "a measured one from the Crystallography Open Database"}, "values": {"has_imaginary_modes": null, "highest_frequency_cm-1": 3470, "optical_frequencies_at_gamma_cm-1": [39, 44, 52, 54, 62, 65, 66, 70, 78, 78, 87, 90, 100, 105, 110, 114, 120, 120, 131, 133, 135, 165, 170, 177, 200, 224, 228, 239, 240, 241, 251, 257, 267, 275, 343, 343, 368, 371, 378, 379, 380, 382, 384, 392, 398, 399, 409, 433, 439, 497, 504, 511, 597, 603, 758, 769, 770, 777, 857, 871, 914, 925, 949, 958, 967, 974, 982, 984, 1006, 1008, 1029, 1032, 1644, 1647, 3291, 3292, 3428, 3431], "highest_longitudinal_frequency_at_gamma_cm-1": 3470, "frequencies_at_zone_boundary_cm-1": {"q = (1/2, 0, 0)": [19, 38, 44, 45, 46, 51, 56, 56, 66, 79, 80, 81, 85, 88, 89, 97, 98, 108, 111, 120, 121, 129, 132, 134, 161, 165, 177, 191, 228, 231, 240, 246, 247, 250, 255, 260, 277, 341, 347, 369, 371, 374, 378, 381, 382, 387, 389, 391, 402, 415, 438, 438, 496, 501, 516, 600, 602, 760, 760, 780, 821, 857, 875, 913, 931, 947, 956, 968, 970, 987, 1002, 1004, 1012, 1034, 1036, 1646, 1648, 3288, 3309, 3428, 3430], "q = (1/2, 1/2, 0)": [23, 33, 43, 47, 48, 58, 63, 65, 65, 72, 76, 76, 81, 84, 88, 95, 101, 108, 112, 114, 117, 130, 133, 135, 165, 171, 177, 201, 225, 229, 240, 242, 244, 250, 256, 262, 275, 343, 344, 369, 370, 375, 379, 381, 383, 389, 391, 396, 399, 409, 437, 438, 496, 500, 514, 599, 603, 766, 766, 786, 789, 854, 879, 915, 925, 952, 953, 968, 975, 981, 988, 1002, 1018, 1025, 1056, 1645, 1647, 3288, 3296, 3428, 3430], "q = (1/2, 0, 1/2)": [31, 34, 46, 52, 54, 59, 60, 64, 69, 72, 72, 85, 85, 92, 95, 99, 100, 108, 108, 119, 119, 125, 127, 136, 157, 164, 193, 194, 229, 232, 234, 243, 244, 247, 253, 255, 287, 344, 346, 369, 371, 372, 379, 382, 386, 386, 390, 390, 402, 402, 438, 441, 495, 504, 513, 597, 603, 760, 765, 787, 800, 854, 865, 922, 925, 954, 958, 965, 972, 991, 1004, 1008, 1010, 1030, 1038, 1645, 1651, 3288, 3305, 3435, 3439], "q = (0, 0, 1/2)": [32, 36, 38, 44, 56, 57, 61, 62, 66, 71, 80, 80, 85, 86, 87, 97, 99, 108, 114, 119, 127, 128, 135, 138, 151, 170, 191, 196, 225, 227, 236, 240, 244, 245, 254, 267, 284, 342, 347, 366, 374, 374, 379, 383, 386, 388, 390, 394, 397, 403, 436, 438, 496, 505, 514, 597, 604, 759, 769, 776, 780, 859, 862, 917, 926, 961, 967, 970, 980, 986, 987, 1009, 1018, 1036, 1037, 1647, 1648, 3291, 3296, 3437, 3452], "q = (0, 1/2, 0)": [36, 38, 38, 47, 51, 59, 62, 65, 67, 69, 74, 80, 82, 85, 88, 97, 98, 110, 111, 121, 126, 128, 129, 137, 162, 164, 177, 191, 226, 234, 239, 241, 244, 248, 257, 267, 276, 340, 346, 368, 372, 375, 380, 382, 382, 387, 392, 392, 401, 411, 435, 438, 498, 505, 510, 598, 603, 746, 770, 800, 803, 860, 873, 915, 932, 951, 952, 969, 974, 976, 1001, 1004, 1016, 1031, 1040, 1645, 1648, 3297, 3298, 3428, 3430], "q = (1/2, 1/2, 1/2)": [37, 39, 44, 51, 54, 59, 62, 65, 73, 75, 76, 78, 81, 84, 85, 96, 99, 110, 112, 119, 128, 128, 134, 135, 149, 170, 189, 199, 228, 229, 239, 240, 244, 244, 249, 262, 286, 343, 346, 368, 371, 373, 381, 382, 387, 387, 389, 393, 399, 402, 437, 439, 495, 503, 512, 595, 607, 755, 773, 787, 789, 854, 867, 917, 928, 954, 964, 970, 971, 982, 988, 1005, 1019, 1025, 1054, 1645, 1649, 3289, 3295, 3436, 3443], "q = (0, 1/2, 1/2)": [42, 44, 47, 47, 56, 56, 63, 68, 69, 74, 74, 81, 86, 89, 92, 98, 100, 107, 108, 120, 121, 125, 126, 139, 158, 164, 189, 195, 229, 230, 237, 237, 244, 245, 257, 260, 284, 344, 344, 368, 372, 373, 379, 381, 386, 390, 390, 391, 400, 403, 437, 437, 496, 505, 513, 599, 602, 753, 759, 793, 807, 858, 861, 923, 926, 953, 954, 970, 971, 979, 1000, 1015, 1019, 1023, 1042, 1647, 1648, 3296, 3296, 3434, 3440]}, "dispersion_cm-1": {"(ζ, 0, 0)": {"ζ = 0": [0, 0, 0, 39, 44, 52, 54, 62, 65, 66, 74, 79, 79, 87, 90, 101, 105, 110, 114, 120, 128, 131, 135, 146, 165, 170, 177, 200, 225, 228, 239, 240, 241, 251, 257, 269, 276, 343, 343, 368, 372, 378, 379, 382, 382, 385, 392, 398, 399, 409, 433, 439, 497, 508, 511, 597, 603, 760, 769, 777, 817, 857, 872, 914, 931, 950, 958, 967, 974, 982, 1000, 1008, 1010, 1032, 1037, 1644, 1648, 3291, 3310, 3428, 3431], "ζ = 1/4*": [13, 24, 38, 43, 45, 51, 56, 62, 63, 69, 77, 78, 83, 87, 91, 96, 100, 110, 116, 121, 124, 130, 134, 138, 163, 167, 177, 196, 226, 230, 239, 241, 246, 249, 256, 266, 276, 342, 346, 369, 371, 376, 378, 381, 383, 386, 389, 395, 400, 413, 435, 439, 496, 504, 514, 598, 603, 758, 766, 778, 819, 857, 873, 913, 931, 948, 957, 968, 972, 985, 1001, 1004, 1013, 1031, 1037, 1645, 1648, 3290, 3309, 3428, 3430], "ζ = 1/2": [19, 38, 44, 45, 46, 51, 56, 56, 66, 79, 80, 81, 85, 88, 89, 97, 98, 108, 111, 120, 121, 129, 132, 134, 161, 165, 177, 191, 228, 231, 240, 246, 247, 250, 255, 260, 277, 341, 347, 369, 371, 374, 378, 381, 382, 387, 389, 391, 402, 415, 438, 438, 496, 501, 516, 600, 602, 760, 760, 780, 821, 857, 875, 913, 931, 947, 956, 968, 970, 987, 1002, 1004, 1012, 1034, 1036, 1646, 1648, 3288, 3309, 3428, 3430]}, "(0, ζ, 0)": {"ζ = 0": [0, 0, 0, 39, 44, 52, 57, 62, 65, 66, 71, 79, 80, 87, 90, 101, 105, 110, 114, 120, 131, 132, 135, 146, 165, 172, 177, 200, 225, 229, 239, 240, 241, 251, 257, 268, 275, 343, 343, 368, 372, 378, 379, 382, 382, 385, 392, 398, 399, 409, 433, 439, 498, 506, 511, 597, 603, 758, 769, 777, 797, 857, 873, 914, 932, 949, 958, 967, 975, 982, 998, 1008, 1019, 1032, 1036, 1644, 1648, 3291, 3304, 3429, 3431], "ζ = 1/4*": [20, 24, 36, 43, 50, 56, 58, 62, 66, 67, 73, 76, 83, 86, 91, 95, 103, 109, 115, 121, 128, 129, 134, 141, 163, 168, 177, 195, 225, 232, 239, 240, 244, 249, 257, 267, 276, 341, 345, 369, 371, 376, 379, 382, 382, 386, 392, 395, 400, 410, 434, 439, 498, 505, 510, 598, 603, 751, 770, 788, 801, 858, 873, 914, 932, 949, 956, 969, 974, 979, 999, 1007, 1017, 1031, 1038, 1645, 1648, 3293, 3301, 3428, 3430], "ζ = 1/2": [36, 38, 38, 47, 51, 59, 62, 65, 67, 69, 74, 80, 82, 85, 88, 97, 98, 110, 111, 121, 126, 128, 129, 137, 162, 164, 177, 191, 226, 234, 239, 241, 244, 248, 257, 267, 276, 340, 346, 368, 372, 375, 380, 382, 382, 387, 392, 392, 401, 411, 435, 438, 498, 505, 510, 598, 603, 746, 770, 800, 803, 860, 873, 915, 932, 951, 952, 969, 974, 976, 1001, 1004, 1016, 1031, 1040, 1645, 1648, 3297, 3298, 3428, 3430]}, "(0, 0, ζ)": {"ζ = 0": [0, 0, 0, 39, 44, 52, 54, 62, 66, 66, 71, 78, 79, 87, 90, 105, 106, 111, 114, 120, 120, 133, 135, 136, 165, 170, 177, 200, 225, 228, 239, 240, 241, 252, 257, 275, 281, 343, 343, 368, 372, 378, 379, 381, 382, 384, 392, 398, 399, 409, 433, 440, 497, 504, 511, 597, 603, 758, 769, 777, 779, 857, 874, 914, 929, 958, 967, 967, 981, 982, 989, 1008, 1021, 1032, 1039, 1644, 1649, 3291, 3297, 3431, 3471], "ζ = 1/4*": [18, 20, 42, 43, 50, 52, 56, 62, 64, 69, 74, 78, 82, 88, 93, 96, 105, 109, 114, 120, 120, 131, 136, 136, 161, 170, 182, 199, 225, 228, 238, 241, 241, 250, 255, 274, 280, 342, 345, 367, 372, 376, 379, 383, 384, 385, 392, 397, 399, 403, 434, 440, 497, 504, 513, 597, 604, 759, 769, 776, 779, 857, 868, 915, 928, 960, 966, 969, 979, 985, 988, 1009, 1019, 1034, 1038, 1645, 1648, 3291, 3296, 3433, 3463], "ζ = 1/2": [32, 36, 38, 44, 56, 57, 61, 62, 66, 71, 80, 80, 85, 86, 87, 97, 99, 108, 114, 119, 127, 128, 135, 138, 151, 170, 191, 196, 225, 227, 236, 240, 244, 245, 254, 267, 284, 342, 347, 366, 374, 374, 379, 383, 386, 388, 390, 394, 397, 403, 436, 438, 496, 505, 514, 597, 604, 759, 769, 776, 780, 859, 862, 917, 926, 961, 967, 970, 980, 986, 987, 1009, 1018, 1036, 1037, 1647, 1648, 3291, 3296, 3437, 3452]}}, "density_of_states": {"bin_width_cm-1": 200, "percent_of_modes": [34, 25, 9, 6, 12, 5, 0, 0, 2, 0, 0, 0, 0, 0, 0, 0, 2, 2]}, "mean_frequency_cm-1": 578, "mean_frequency_by_element_cm-1": {"Rb": 71, "Cu": 193, "Cr": 432, "O": 431, "H": 1662}, "debye_temperature_of_the_mean_frequency_K": 1108, "widest_gap_cm-1": 1636, "branch_groups": [{"branches": 28, "range_cm-1": [0, 201], "kinetic_energy_percent": {"O": 54, "Rb": 21, "Cr": 17}}, {"branches": 9, "range_cm-1": [224, 287], "kinetic_energy_percent": {"O": 78, "Cr": 13}}, {"branches": 2, "range_cm-1": [340, 347], "kinetic_energy_percent": {"O": 95}}, {"branches": 11, "range_cm-1": [366, 415], "kinetic_energy_percent": {"O": 84, "Cr": 15}}, {"branches": 2, "range_cm-1": [433, 441], "kinetic_energy_percent": {"O": 77, "Cr": 14}}, {"branches": 3, "range_cm-1": [495, 516], "kinetic_energy_percent": {"H": 64, "O": 25}}, {"branches": 2, "range_cm-1": [595, 607], "kinetic_energy_percent": {"O": 61, "Cr": 38}}, {"branches": 4, "range_cm-1": [746, 829], "kinetic_energy_percent": {"H": 46, "O": 42, "Cr": 11}}, {"branches": 2, "range_cm-1": [853, 879], "kinetic_energy_percent": {"H": 85, "O": 12}}, {"branches": 2, "range_cm-1": [913, 934], "kinetic_energy_percent": {"O": 82, "Cr": 14}}, {"branches": 10, "range_cm-1": [947, 1056], "kinetic_energy_percent": {"O": 73, "Cr": 26}}, {"branches": 2, "range_cm-1": [1644, 1651], "kinetic_energy_percent": {"H": 93}}, {"branches": 2, "range_cm-1": [3287, 3316], "kinetic_energy_percent": {"H": 94}}, {"branches": 2, "range_cm-1": [3427, 3470], "kinetic_energy_percent": {"H": 94}}], "zero_point_energy_meV_per_atom": 107.4, "vibrational_free_energy_meV_per_atom": {"50 K": 107, "100 K": 104, "200 K": 91, "298 K": 72, "600 K": -19, "1000 K": -190}, "vibrational_entropy_J_per_K_mol_atoms": {"50 K": 3.3, "100 K": 8.1, "200 K": 15.9, "298 K": 21.9, "600 K": 35.2, "1000 K": 46.3}, "isochoric_heat_capacity_J_per_K_mol_atoms": {"50 K": 5.0, "100 K": 8.9, "200 K": 13.7, "298 K": 16.6, "600 K": 20.9, "1000 K": 22.7}, "isochoric_specific_heat_at_298_K_J_per_g_K": 0.639, "mean_on_site_force_constant_N_per_m": {"Rb": 30, "Cu": 221, "Cr": 980, "O": 315, "H": 251}, "rms_displacement_along_one_axis_at_298_K_Å": null, "rms_displacement_along_one_axis_at_0_K_Å": null, "rms_displacement_by_axis_at_298_K_Å": null}, "ground_state": {"method": "r²SCAN", "program": "dft", "energy_above_hull_meV_per_atom": 2, "magnetic_order": "ferromagnetic", "kind_of_order_is_decided_in_this_method": false}, "notes_on_the_results": {"notes": ["For the interpolation, each force constant, apart from the dipoles' part, which is summed by Ewald's method, is shared among its pair's periodic images, with weights that fall as the seventh power of their distance, and the shares are then adjusted to meet Born and Huang's conditions of rotational invariance and zero stress. That leaves the modes at the superlattice's own wavevectors as they were calculated.", "Calculated apart, the lowest mode is 14 cm⁻¹ at q = (0, 1/6, 0), where the interpolation gives 13.", "The zone's boundary is listed only where a wave doubles the cell. The softest mode there has 37% of its kinetic energy on O, 33% on Rb, 17% on Cr and 13% on Cu, and moves the atoms mostly along b.", "A mode at Γ or on the zone's boundary is too soft, beside the calculation's noise, to be sure of its frequency or that it's real, so the displacements are unsettled and may be far off, and the sums at 50 to 200 K are less sure than the rest.", "The forces are those of its calculated ferromagnetic order at 0 K.", "The dispersion's lines are in the reciprocal axes of the conventional cell, and run from Γ up to the wave that doubles the primitive cell. A point with * is interpolated, which is least sure for the lowest branches, and can make a real mode imaginary, or an imaginary one real. At ζ = 0 the longitudinal modes have their shift for that direction.", "The remaining notes are on the crystal's structure and ground state.", "The crystal's relaxation moved far from the starting structure.", "Its cell's a ends 7% longer than in the measured structure from which it began, which is beyond the usual error.", "The magnetic order is undecided, since the lowest states are too close to rank with confidence. The spins lie 7.5 Å or more apart and hardly couple, so they would be paramagnetic at all but the lowest temperatures.", "Without a U, the gap in r²SCAN of a compound with moments on an open d shell can be several times too narrow."]}, "run_times": {"this_property": ["r²SCAN single point, 425 runs (spin-polarised): from 32 s (27 atoms, 64 k-points) to 20 min (162 atoms, 18 k-points) on 16 vCPUs, summing to 20 h.", "PBEsol+U single point, 3 runs (27 atoms, spin-polarised): from 12 s (3×3×3 k-mesh) to 54 s (120 k-points) on 16 vCPUs (Intel Xeon), summing to 79 s.", "PBEsol+U search for the lowest filling of the orbitals (27 atoms, 8 k-points, spin-polarised, light settings): 30 s on 4 vCPUs (Intel Xeon).", "PBEsol+U relaxation (27 atoms, 3×3×3 k-mesh, spin-polarised, 10 steps): 53 s on 16 vCPUs (Intel Xeon).", "PBEsol+U single point with band energies, 2 runs (27 atoms, 120 k-points, spin-polarised): 51 s (bands at 32 k-points) and 89 s (bands at 125 k-points) on 16 vCPUs (Intel Xeon).", "PBEsol+U DFPT permittivity and Born charges with their ground state (27 atoms, 48 k-points, further k-points of its own for the field's response, spin-polarised): 2.3 min on 16 vCPUs (Intel Xeon).", "phonopy, phonon spectrum and thermal properties from given force constants (27 atoms): 15 s on 4 vCPUs (AMD EPYC).", "phonopy, phonon spectrum and thermal properties from given force constants (27 atoms): 2.3 min on 1 vCPU (Intel Xeon).", "phonopy, phonon density of states from given force constants (27 atoms): 46 s on 1 vCPU (Intel Xeon).", "phonopy, phonon dispersion from given force constants (27 atoms): 1 s on 1 vCPU (Intel Xeon).", "Together these used 318 vCPU-hours."]}}